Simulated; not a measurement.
{"formula": "ZrMo5", "space_group": "C2/m", "property": "electric field gradients and quadrupole couplings", "method": {"name": "r²SCAN", "program": "dft", "known_error": "In our tests on 74 crystals, 83 quadrupole couplings of various elements lay typically 10% from the measured ones, and within 25% four times in five, though small ones can be far off."}, "notes": ["The gradients are for atoms at rest. Vzz is the tensor's principal value of largest size. A coupling is the size of eQVzz/h, for the isotope's tabulated quadrupole moment Q (Stone, IAEA, INDC(NDS)-0833, 2021). A site's number counts its element's sites in the structure's order."], "caution": "Some of these results are doubtful; see the notes after them.", "values": {"sites": {"Zr": {"Vzz_1e21_V_per_m2": -1.54, "asymmetry": 0.1, "isotope": "91Zr", "quadrupole_coupling_size_MHz": 6.57, "highest_NQR_line_MHz": 1.97}, "Mo1": {"Vzz_1e21_V_per_m2": -2.13, "asymmetry": 0.12, "Vzz_axis": "at 50° to its shortest bond (to Mo)", "isotope": "95Mo", "quadrupole_coupling_size_MHz": 1.13, "highest_NQR_line_MHz": 0.339}, "Mo2": {"Vzz_1e21_V_per_m2": 2.99, "asymmetry": 0.68, "Vzz_axis": "at 37° to its shortest bond (to Mo)", "isotope": "95Mo", "quadrupole_coupling_size_MHz": 1.59, "highest_NQR_line_MHz": 0.443}, "Mo3": {"Vzz_1e21_V_per_m2": 2.75, "asymmetry": 0.63, "Vzz_axis": "at 36° to its shortest bond (to Mo)", "isotope": "95Mo", "quadrupole_coupling_size_MHz": 1.46, "highest_NQR_line_MHz": 0.412}}}, "structure": {"cell": {"a": 10.174, "b": 3.195, "c": 6.418, "beta": 108.62}, "sites": [["Zr", "2a", 0, 0, 0], ["Mo", "2c", 0, 0, 0.5], ["Mo", "4i", 0.3273, 0, 0.6572], ["Mo", "4i", 0.33, 0, 0.1726]], "relaxed_in": "r²SCAN", "starting_structure": "a calculated one from the Alexandria database"}, "ground_state": {"method": "r²SCAN", "program": "dft", "energy_above_hull_meV_per_atom": 53, "magnetic_order": "none"}, "notes_on_the_results": {"notes": ["By Löwdin's projections, Mo1's d orbitals hold 5.20 electrons, and dxy + dx²−y² − (dxz + dyz)/2 − dz² is −0.05, with z along the axis of Vzz; Mo2's d orbitals hold 5.28 electrons, and dxy + dx²−y² − (dxz + dyz)/2 − dz² is −0.09, with z along the axis of Vzz; Mo3's d orbitals hold 5.28 electrons, and dxy + dx²−y² − (dxz + dyz)/2 − dz² is −0.07, with z along the axis of Vzz. These counts move charge from anions to cations, so they compare only between sites with like neighbours, and to about 0.03 electron. A positive imbalance makes Vzz more positive, but uneven p orbitals, which aren't counted, often outweigh it.", "At Zr, a coarser mesh of k-points may change the gradient by up to a quarter, or by 0.04 × 10²¹ V/m² where it is small."]}, "run_times": {"this_property": ["r²SCAN single point with electric field gradients, 2 runs (6 atoms): 13 s (1,920 k-points) and 24 s (3,888 k-points) on 16 vCPUs (AMD EPYC).", "r²SCAN single point (6 atoms, 972 k-points): 35 s on 4 vCPUs (AMD EPYC).", "Together these used 12 vCPU-minutes."]}}